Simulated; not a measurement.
{"formula": "KTaO3", "space_group": "Pm-3m", "property": "orbital make-up of the electronic states", "method": {"name": "r²SCAN, with Löwdin's projections of the states", "program": "our DFT code", "known_error": "In our tests on 61 crystals, our DFT code and VASP agreed within 0.05 eV on a centre and 1 point on a share nine times in ten, but another choice of orbitals often changes a share by 10 to 60% of itself, and typically moves a centre by 0.1 eV, or by 0.3 for an early metal's d and 0.7 for a metal's p."}, "notes": ["Our DFT code projects the states on free atoms' orbitals, made orthogonal by Löwdin's method, and our own script averages over energy, so counts and shares are approximate.", "A shell's centre is the mean energy of the middle 80% of its filled states, over all its element's atoms, and its marks are the means around their 10% and 90% points. Its count includes its share of the bonds, so a formally empty shell has one too.", "What a shell has below the lowest energy that is counted, as in the 2s bands of N, O and F, is left out, so its count can be short.", "Energies are from the valence-band top, and states are counted down to −12 eV, or −17 for K 3p. A shell may have gaps between its marks, so its centre is a mean and needn't be a level. Weight in a distant band can pull a mark far out, and the centre too.", "The shares of the highest filled and the lowest empty state are means over any states that are degenerate with them. Those within 0.3 eV can differ, since a flatter band nearby can outweigh that state.", "The rest of the states lies in shells that aren't named, such as most elements' outer s, or in no orbital, as between the atoms. Most metals' empty p shells aren't projected on, so their neighbours' counts and shares take in part of that weight.", "These states are calculated without spin–orbit coupling, which would split Ta 5d.", "The remaining notes are on the crystal's structure and ground state.", "The gap in r²SCAN is typically 20 to 30% too narrow, by our tests.", "With spin–orbit coupling a gap in r²SCAN is usually too narrow, so it needn't be nearer the real one than the gap without."], "caution": "The crystal's structure or ground state is in some doubt; see the notes after the results.", "values": {"filled_shells": {"K 3p": {"electrons_per_atom": 6.0, "centre_eV": -11.13, "lower_mark_eV": -11.2, "upper_mark_eV": -11.0}, "Ta 5d": {"electrons_per_atom": 2.3, "centre_eV": -3.66, "lower_mark_eV": -5.4, "upper_mark_eV": -2.1}, "O 2p": {"electrons_per_atom": 5.0, "centre_eV": -2.28, "lower_mark_eV": -4.7, "upper_mark_eV": -0.6}}, "shares_within_0.3_eV_of_the_valence_band_top_percent": {"O 2p": 99, "the rest": 1}, "shares_within_0.3_eV_of_the_conduction_band_bottom_percent": {"Ta 5d": 96, "O 2p": 3, "the rest": 1}, "shares_of_the_highest_filled_state_percent": {"O 2p": 100}, "shares_of_the_lowest_empty_state_percent": {"Ta 5d": 99, "the rest": 1}}, "structure": {"cell": {"a": 3.99}, "sites": [["K", "1a", 0, 0, 0], ["Ta", "1b", 0.5, 0.5, 0.5], ["O", "3c", 0, 0.5, 0.5]], "relaxed_in": "r²SCAN", "starting_structure": "a measured one from the Crystallography Open Database"}, "ground_state": {"method": "r²SCAN", "program": "our DFT code", "energy_above_hull_meV_per_atom": 0, "magnetic_order": "none"}, "notes_on_the_results": {"notes": ["The highest energy at which K 3p holds most of the states is −10.96 eV, and the next band begins 5.35 eV above that.", "The remaining notes are on the crystal's structure and ground state.", "Learned potentials relaxed some other structures of this formula and put them higher, and DFT didn't calculate them, so one may still be lower."]}, "run_times": {"this_property": ["Our DFT code, r²SCAN single point with density of states (5 atoms, 7×7×7 k-mesh, 14×14×14 k-mesh for the density of states): 3 s on 4 vCPUs (AMD EPYC)."]}}